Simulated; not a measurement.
{"formula": "LiAgGaBr5", "space_group": "C2/c", "property": "Bader charges", "method": {"name": "r²SCAN+rVV10, with Bader's analysis of the density", "program": "our DFT code", "known_error": "In our tests on over 100 crystals, our DFT code's and VASP's mean charges of an element differed by 0.01 e in the median, and by about 0.3 e at most, in perchlorates, where our DFT code's match a calculation with all the electrons."}, "notes": ["Sites are numbered by element in the order of the structure's list, and are given only where an element's atoms differ by 0.05 e or more.", "A Bader charge is not an oxidation state: in a salt it's usually smaller, and in an alloy it also counts how the atoms share the space.", "Our own script averages the atoms' charges, and gives any maximum of the density on a bond between two like atoms of a non-metal or metalloid to those atoms.", "The remaining notes are on the crystal's structure and ground state.", "r²SCAN+rVV10 puts Cu's and Ag's filled d levels too high, so such a compound's gap is typically 1 to 2 eV too narrow, and can close."], "structure": {"cell": {"a": 9.756, "b": 10.775, "c": 9.384, "beta": 114.18}, "sites": [["Li", "4a", 0, 0, 0], ["Ag", "4e", 0, 0.3347, 0.25], ["Ga", "4e", 0, 0.6638, 0.25], ["Br", "4e", 0, 0.0952, 0.25], ["Br", "8f", 0.1346, 0.2163, 0.6463], ["Br", "8f", 0.1655, 0.4689, 0.9435]], "relaxed_in": "r²SCAN+rVV10", "starting_structure": "a calculated one from the Alexandria database"}, "values": {"mean_charges_e": {"Li": 0.91, "Ag": 0.53, "Ga": 1.4, "Br": -0.57}, "charges_of_unlike_sites_e": {"Br1": -0.7, "Br2": -0.56, "Br3": -0.52}, "mean_basin_volumes_Å3": {"Li": 4.1, "Ag": 23.7, "Ga": 12.6, "Br": 36.9}}, "ground_state": {"method": "r²SCAN+rVV10", "program": "our DFT code", "energy_above_hull_meV_per_atom": 59, "magnetic_order": "none"}, "run_times": {"this_property": ["Our DFT code, r²SCAN+rVV10 single point with Bader charges (16 atoms, 100 k-points): 28 s on 16 vCPUs (Intel Xeon)."]}}